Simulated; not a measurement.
{"formula": "BiGaTe2", "space_group": "R-3m", "property": "relaxed structure and formation energy", "method": {"name": "r²SCAN+rVV10", "program": "dft"}, "notes": ["A learned potential took the relaxation's first steps, and DFT finished it. No distortion of lower symmetry was looked for, except any that an order of spins or orbitals brings, so the crystal may be unstable against one.", "The values with spin–orbit coupling rest on a further run, with no atom moved. All the others leave it out. In our tests on four compounds of Pb, formation energies lay 0.12 eV per atom below measured enthalpies on average without the coupling, and 0.03 below with it. The states at the Fermi level that it has with the coupling are averaged over about 0.1 eV.", "The hull is built from a list of measured and predicted phases of these elements, in the same method. Most of those were relaxed by a learned potential and then loosely by DFT, which in a few left the potential's cell as it was.", "Without spin–orbit coupling, which lowers free atoms of Tl, Pb, Bi and Po, the cohesive energy is too high.", "The formation energy is relative to rhombohedral Bi, α-Ga and trigonal Te.", "Our list of phases has no other structure of this formula, so none was compared.", "Without spin–orbit coupling, the gap in r²SCAN+rVV10 of a compound of Pb, Bi or Po can be far wider than the real one, as it is in PbTe and Bi₂Te₃.", "With spin–orbit coupling a gap in r²SCAN+rVV10 is usually too narrow, so it needn't be nearer the real one than the gap without."], "caution": "Some of these results are doubtful; see the notes after them.", "values": {"formation_energy_eV_per_atom": -0.212, "energy_above_hull_meV_per_atom": 111, "cohesive_energy_eV_per_atom": 2.86, "band_gap_eV": 0.19, "gap_is_direct": true, "least_direct_gap_eV": 0.19, "density_g_per_cm3": 7.32, "volume_Å3_per_atom": 30.28, "magnetic_order": "none", "formation_energy_with_spin_orbit_eV_per_atom": -0.182, "band_gap_with_spin_orbit_eV": 0.0, "states_at_fermi_level_with_spin_orbit_per_eV_per_atom": 0.02, "dimensions_of_bonding": 3, "is_polar": false, "nearest_neighbours_Å": {"Ga–Te": 3.07, "Bi–Te": 3.16}, "neighbours": {"Bi": "6 Te at 3.16 Å [BiTe₆ octahedron]", "Ga": "6 Te at 3.07 Å [GaTe₆ octahedron]", "Te": "3 Ga at 3.07 Å and 3 Bi at 3.16 Å"}, "lowest_mixture_of_other_formulas": [{"formula": "GaTe", "space_group": "C2/m", "share_of_atoms": 0.5, "formation_energy_eV_per_atom": -0.416, "structure_is_from": "the Materials Project"}, {"formula": "Bi4Te3", "space_group": "R-3m", "share_of_atoms": 0.292, "formation_energy_eV_per_atom": -0.202, "structure_is_from": "the Materials Project"}, {"formula": "Bi2Te3", "space_group": "R-3m", "share_of_atoms": 0.208, "formation_energy_eV_per_atom": -0.268, "structure_is_from": "the Materials Project"}], "energy_above_that_mixture_meV_per_atom": 111}, "structure": {"cell": {"a": 4.417, "c": 21.507}, "sites": [["Bi", "3a", 0, 0, 0], ["Ga", "3b", 0, 0, 0.5], ["Te", "6c", 0, 0, 0.2465]], "relaxed_in": "r²SCAN+rVV10", "before_relaxation": {"source": "a calculated one from the Alexandria database", "space_group": "R-3m", "cell": {"a": 4.483, "c": 21.908}, "sites": [["Bi", "3a", 0, 0, 0], ["Ga", "3b", 0, 0, 0.5], ["Te", "6c", 0, 0, 0.2486]]}}, "notes_on_the_results": {"notes": ["With a gap as narrow as this crystal's, r²SCAN+rVV10 can put the wrong valley lowest, as it does in Ge.", "Through its 6 Te, Bi shares edges with 6 Bi and 6 Ga, and corners with 6 Ga. Through its 6 Te, Ga shares edges with 6 Bi and 6 Ga, and corners with 6 Bi.", "The relaxed crystal is itself among the listed phases, one built by analogy with a form of TlBiTe₂.", "No moments survive from a start with parallel spins.", "The band gap is direct, at Γ. The valence bands are as high at a point near k = (0.13, 0, 1.12), to within 0.01 eV. Here k is in the reciprocal axes of the conventional cell.", "With spin–orbit coupling any gap is at most 0.04 eV."], "on_the_method": {"known_error": "On compounds with a large volume per atom in our tests, it missed measured formation enthalpies by 0.06 eV per atom and volumes by 1.7% on average. Its competing phases and elements may have used any of our builds. Put on one zero, their energies agreed within 0.13 meV per atom in nine of ten, but about one magnetic run in fifty ended in another state."}}, "run_times": {"relaxation_and_ground_state": ["The learned potential PET-MAD, first guess at the structure, which DFT may not use (4 atoms): 14 s on 4 vCPUs (AMD EPYC).", "r²SCAN+rVV10 single point, 4 runs (4 atoms, 108 k-points): from 5 s (light settings) to 7 s (spin-polarised, light settings) on 4 vCPUs, summing to 24 s.", "r²SCAN+rVV10 relaxation, 2 runs (4 atoms, 5 steps): 12 s (338 k-points) and 14 s (196 k-points) on 4 vCPUs (AMD EPYC).", "r²SCAN+rVV10 single point with band energies, 4 runs (4 atoms, 196 k-points): from 8 s (bands at 45 k-points) to 12 s (bands at 98 k-points) on 4 vCPUs (AMD EPYC), summing to 37 s.", "r²SCAN+rVV10+SOC single point with band energies (4 atoms, 108 k-points, bands at 8 k-points): 11 s on 4 vCPUs (AMD EPYC).", "r²SCAN+rVV10+SOC single point with band energies (4 atoms, 108 k-points, with a search for the band edges over many further k-points): 9 s on 16 vCPUs (AMD EPYC).", "r²SCAN+rVV10+SOC single point with density of states (4 atoms, 1,323 k-points): 39 s on 16 vCPUs (AMD EPYC).", "Together these used 20 vCPU-minutes."]}}